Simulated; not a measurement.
{"formula": "K2TlUSe4", "space_group": "P2/m", "property": "magnetic ground state among collinear orders", "method": {"name": "r²SCAN+rVV10", "program": "dft", "known_error": "On compounds of Ce, Yb and the actinides in our tests, it told rightly whether a magnet has a net moment or is an antiferromagnet in 29 of 41, and gave moments to 30 of 43 that have no magnetic order. Its competing phases and elements may have used any of our builds. Put on one zero, their energies agreed within 0.13 meV per atom in nine of ten, but about one magnetic run in fifty ended in another state."}, "notes": ["The moments are spins alone, and a site's is that within a sphere whose radius is about 0.4 of its atom's shortest bond.", "A label such as Se1 counts that element's sites, in the structure's order.", "The values with spin–orbit coupling rest on a further run, with no atom moved and the spins started along c. All the others leave it out. A small change in an actinide's spin doesn't show that the coupling matters little.", "A partly filled 5f shell has several states in r²SCAN, and a calculation can end in one that is up to 0.1 eV per atom above the lowest, with another gap and another ranking of the magnetic orders.", "The moments on uranium are the spins alone, without the orbital moment, which opposes the spin and is usually as large or larger. The real moments on uranium, and their order, may be quite different, or they may vanish.", "r²SCAN puts the filled 5f levels of uranium too high and the empty ones too low, so the real gap may be much wider than r²SCAN's.", "The ground state's two gaps alone don't show whether spin–orbit coupling has inverted the bands.", "With spin–orbit coupling a gap in r²SCAN+rVV10 is usually too narrow, unless the bands are inverted, so it needn't be nearer the real one than the gap without."], "caution": "Some of these results are doubtful; see the notes after them.", "structure": {"cell": {"a": 7.714, "b": 4.293, "c": 7.878, "beta": 108.11}, "sites": [["K", "1a", 0, 0, 0], ["K", "1f", 0, 0.5, 0.5], ["Tl", "1e", 0.5, 0.5, 0], ["U", "1g", 0.5, 0, 0.5], ["Se", "2m", 0.2914, 0, 0.715], ["Se", "2n", 0.2952, 0.5, 0.2927]], "relaxed_in": "r²SCAN+rVV10", "starting_structure": "a calculated one from the Alexandria database"}, "values": {"magnetic_order": "antiferromagnetic", "kind_of_order_is_decided_in_this_method": true, "net_moment_μB_per_formula_unit": 0.0, "site_moments_μB": {"U": [1.4, -1.4], "Se1": [0.09, -0.09]}, "with_spin_orbit": {"sizes_of_spin_moments_μB": {"U": 1.25}}, "without_it_on_the_same_k_points": {"sizes_of_spin_moments_μB": {"U": 1.4}}, "list_of_orders": [{"order": "the ground state's order (spins opposed in all of the U–U pairs at 4.30 Å, none at 7.71 Å and all at 7.88 Å)", "energy_meV_per_magnetic_atom": -12.9}, {"order": "spins opposed in all of the U–U pairs at 4.30 Å, all at 7.71 Å and all at 7.88 Å", "energy_meV_per_magnetic_atom": -12.4}, {"order": "spins opposed in all of the U–U pairs at 4.30 Å, none at 7.71 Å and none at 7.88 Å", "energy_meV_per_magnetic_atom": -12.2}, {"order": "spins opposed in all of the U–U pairs at 4.30 Å, all at 7.71 Å and none at 7.88 Å", "energy_meV_per_magnetic_atom": -11.6}, {"order": "parallel spins", "energy_meV_per_magnetic_atom": 0}]}, "ground_state": {"method": "r²SCAN+rVV10", "program": "dft", "energy_above_hull_meV_per_atom": 30}, "notes_on_the_results": {"notes": ["By their coarse meshes of k-points, the list's energies can be several meV off.", "Spins are opposed in all of the U–U pairs at 4.29 Å. The spins form alternating (011) layers, 3.7 Å apart.", "This is the lowest state found from nine collinear starts. The list's distances and energies, per U, are from rougher runs with fewer k-points, on the structure relaxed from parallel spins. With the two compared states relaxed and with the full k-points, this state lies 13.1 meV per U below parallel spins. The list leaves out further states, from −4.4 up. In the list, the state at 0 is a metal."]}}